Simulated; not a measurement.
{"reaction": "AlMe2(NiPr2) → AlMe2(NHiPr) + propene", "what": "Loss of an alkene from NiPr2 in (diisopropylamido)dimethylaluminium, in the gas", "ligands": {"Me": "methyl", "NiPr2": "diisopropylamido", "NHiPr": "isopropylamido"}, "about": "Each species is calculated as one uncharged molecule in vacuum, in its lowest form found, whatever its form in a real solid, liquid or vapour. Molecules are chosen to fill series, and some have never been made.", "series": ["Loss of an alkene from NiPr2 in MMe2(NiPr2), in the gas", "Loss of an alkene from X in AlMe2X, in the gas", "Loss of an alkene from NiPr2 in Al(NiPr2)Z2, in the gas"], "method": {"program": "The DFT code, in Gaussian basis sets, with all electrons and scalar relativity (X2C).", "structures": "Shapes, conformers and spins were searched with the learned potential OrbMol-v2. The lowest few of each spin were then relaxed in PBE0-D3(BJ), which also gave the harmonic vibrations. That used x2c-TZVPPall on C and H, and the energies' basis on other atoms.", "energies": "Single points on those structures, each with a search for lower electronic states, in x2c-TZVPPall (quadruple zeta from K on) with added diffuse functions, and with no counterpoise correction. Open shells are unrestricted, and so is a singlet where that lowers it. Each species has the spin that is lowest in ωB97M-V, which is the main method. ωB97M(2) is a double hybrid.", "CCSD(T)": "On restricted Hartree–Fock orbitals, in x2c-TZVPPall, plus MP2's change on going to x2c-QZVPPall with added diffuse functions. Hf to Hg instead have cc-pwCVTZ-PP and cc-pwCVQZ-PP, with core potentials. The valence is correlated, with any shells just under it, and the rest is frozen. It isn't extrapolated to a complete basis.", "thermal_terms": "An ideal gas at 1 bar, of rigid rotors with PBE0-D3(BJ)'s unscaled harmonic vibrations. The entropy of modes under about 100 cm⁻¹ is damped by Grimme's formula. Only one conformer counts, so entropies and free energies of floppy molecules are rough. All the methods share these terms, and the spin–orbit shift.", "charges_and_bond_orders": "Intrinsic charges and spin populations come from the DFT code's own form of intrinsic atomic orbitals, and bond orders are Wiberg–Mayer indices in similar orbitals.", "spin_orbit_coupling": "Only degenerate radicals' first-order lowering is counted, from their PBE0 orbitals, or for a free atom from the DFT code's built-in PBE atom."}, "check_against_measurements": "This kind of step is unchecked, as the check had no such case. On 16 measured enthalpies of reductive elimination (of H2, CH4, SiH4 or a halogen, mostly from groups 13 and 14), ωB97M-V is off by a mean of 11 kJ/mol (3.7%), and passes the marks that were set beforehand.", "check_of_the_search": "Of 139 random reactions that were searched again, with 2.5 times the effort and other random starts, 0 of 263 species and 2 of 32 saddles came out over 4 kJ/mol lower. The largest fall in a barrier was 41 kJ/mol (13%). The reaction enthalpies moved by a mean of 0.1 kJ/mol (0.04%). That leaves out 1 whose repeat hadn't ended.", "products_less_reactants": {"enthalpy_at_298_K_kJ_per_mol": {"ωB97M-V": 58.5, "PBE0-D3(BJ)": 66.4, "r²SCAN-D4": 57.4, "ωB97M(2)": 59.9, "CCSD(T)": 56.7}, "agreement": "The 5 values agree on its sign. They span 10 kJ/mol, or 17% of ωB97M-V's.", "its_parts_kJ_per_mol": {"ωB97M-V electronic energy": 68.7, "spin–orbit shift": 0.0, "PBE0-D3(BJ) zero-point energy": -13.7, "heating to 298 K": 3.5}, "PBE0-D3(BJ)_entropy_at_298_K_J_per_mol_K": 202, "ωB97M-V_Gibbs_energy_at_1_bar_kJ_per_mol": {"298 K": -2, "500 K": -42, "700 K": -82}, "D3(BJ)_dispersion's_part_of_PBE0's_value_kJ_per_mol": 22.3}, "barrier": {"path": "One step, in the reactant's spin, in which a hydrogen moves from the alkyl group's second carbon to the ligand's donor atom, whose bond to that group breaks. No other mechanism was searched, and one may be faster.", "search": "It's the lowest found in 32 tries with the learned potential OrbMol-v2, refined in PBE0-D3(BJ). Only the potential's own saddle, which lies close by, was followed downhill to both sides.", "check_against_measurements": "This kind of step is unchecked, as the check had no such case. A check on 9 measured activation energies (of β-hydride elimination from alkyls of B, Al and Ga, and of the decay of SiH4, Si2H6 and GeH4) missed its marks, as only 5 gave a saddle in PBE0. With ωB97M-V added for such saddles, 9 of the same cases give one, and ωB97M-V is off by a mean of 10 kJ/mol (6.3%), and most on Si2H6, whose saddle lies under its products. Its changes between like molecules are 83% off, and too few are clear for a verdict.", "from_the_separate_reactants_to_the_saddle_without_tunnelling": {"enthalpy_at_298_K_kJ_per_mol": {"ωB97M-V": 276.7, "PBE0-D3(BJ)": 267.8, "r²SCAN-D4": 265.4, "ωB97M(2)": 281.2, "CCSD(T)": 281.9}, "agreement": "The 5 values agree on its sign. They span 16 kJ/mol, or 6% of ωB97M-V's.", "its_parts_kJ_per_mol": {"ωB97M-V electronic energy": 295.4, "spin–orbit shift": 0.0, "PBE0-D3(BJ) zero-point energy": -18.6, "heating to 298 K": -0.1}, "PBE0-D3(BJ)_entropy_at_298_K_J_per_mol_K": 5, "ωB97M-V_Gibbs_energy_at_1_bar_kJ_per_mol": {"298 K": 275, "500 K": 274, "700 K": 273}, "D3(BJ)_dispersion's_part_of_PBE0's_value_kJ_per_mol": -3.1}, "saddle_in_PBE0-D3(BJ)": {"imaginary_wavenumber_cm⁻¹": 1109, "breaking": [{"bond": "C–H", "length_Å": 1.688, "order": 0.32}, {"bond": "N–C", "length_Å": 1.545, "order": 0.87}], "forming": [{"bond": "N–H", "length_Å": 1.163, "order": 0.54}], "moving_hydrogen's_intrinsic_charge_e": 0.27, "centre's_intrinsic_charge_e": 1.18, "atoms_Å": "Al 0.000 0.000 0.000; C -1.948 0.071 0.081; H -2.302 1.063 0.374; H -2.324 -0.631 0.833; H -2.422 -0.194 -0.867; C 1.173 0.935 1.233; H 1.214 0.410 2.194; H 2.197 0.991 0.856; H 0.828 1.950 1.445; C 0.645 0.925 -2.377; C 0.936 -0.552 -2.573; C 2.378 -0.802 -2.892; N 0.840 -1.199 -1.174; C 0.588 -2.647 -1.181; C 0.937 -3.201 0.188; C -0.830 -3.010 -1.581; H -0.353 1.127 -1.946; H 0.654 1.455 -3.329; H 1.428 1.379 -1.758; H 0.168 -1.003 -3.210; H 1.995 -1.112 -1.278; H 2.548 -1.685 -3.510; H 2.889 0.057 -3.332; H 1.289 -3.072 -1.912; H 1.965 -2.954 0.459; H 0.270 -2.795 0.958; H 0.826 -4.286 0.206; H -0.932 -4.095 -1.640; H -1.096 -2.597 -2.554; H -1.553 -2.644 -0.848"}}, "rates": {"method": "Transition-state theory for this one path, with no tunnelling or recrossing. It's capped where the step or its reverse would outrun the collisions of hard spheres 5 Å across. It's the forward rate alone, in the high-pressure limit, so a small molecule at a reactor's pressure can be far slower, and a surface far faster. The rates aren't checked against measurements, and an error of 10 kJ/mol changes one 8-fold at 300 °C. The methods share their entropies, whose error can be tenfold too, and isn't in the spread.", "200 °C": {"log10_of_the_rate_per_s": {"ωB97M-V": -17.3, "PBE0-D3(BJ)": -16.3, "r²SCAN-D4": -16.1, "ωB97M(2)": -17.8, "CCSD(T)": -17.9}, "spread_across_methods_in_powers_of_ten": 1.8, "in_ωB97M-V": {"set_by": "the saddle", "ΔH_kJ_per_mol": 277, "log10_of_the_prefactor_of_exp(−ΔH/RT)_per_s": 13.3}}, "300 °C": {"log10_of_the_rate_per_s": {"ωB97M-V": -11.9, "PBE0-D3(BJ)": -11.1, "r²SCAN-D4": -10.9, "ωB97M(2)": -12.3, "CCSD(T)": -12.4}, "spread_across_methods_in_powers_of_ten": 1.5, "in_ωB97M-V": {"set_by": "the saddle", "ΔH_kJ_per_mol": 277, "log10_of_the_prefactor_of_exp(−ΔH/RT)_per_s": 13.3}}, "400 °C": {"log10_of_the_rate_per_s": {"ωB97M-V": -8.1, "PBE0-D3(BJ)": -7.4, "r²SCAN-D4": -7.2, "ωB97M(2)": -8.4, "CCSD(T)": -8.5}, "spread_across_methods_in_powers_of_ten": 1.3, "in_ωB97M-V": {"set_by": "the saddle", "ΔH_kJ_per_mol": 277, "log10_of_the_prefactor_of_exp(−ΔH/RT)_per_s": 13.4}}}, "species": [{"species": "AlMe2(NiPr2)", "name": "(diisopropylamido)dimethylaluminium", "formula": "C8H20AlN", "spin": "singlet", "starts_relaxed": {"by the learned potential": 32, "by DFT, until clearly higher": 2}, "in_PBE0-D3(BJ)": {"bonds_to_the_centre": [{"ligand": "Me", "count": 2, "distances_Å": {"Al–C": 1.959}, "bond_order": 0.83, "relaxed_force_constant_N_per_m": 226, "ligand's_intrinsic_charge_e": -0.38}, {"ligand": "NiPr2", "count": 1, "distances_Å": {"Al–N": 1.788}, "bond_order": 0.94, "relaxed_force_constant_N_per_m": 357, "ligand's_intrinsic_charge_e": -0.34}], "angles_degrees": {"C–Al–C": [121], "C–Al–N": [117, 122]}, "centre's_charge_e": {"intrinsic": 1.11, "Bader": 2.33}, "dipole_moment_D": 0.52, "highest_filled_level_eV": -6.08, "orbital_gap_eV": 5.72, "zero_point_energy_kJ_per_mol": 699.9, "entropy_at_298_K_J_per_mol_K": 502, "strongest_harmonic_infrared_bands_[cm⁻¹,km/mol]": [[707, 99], [740, 120], [1218, 185], [3044, 113], [3123, 166]], "atoms_Å": "Al 0.000 0.000 0.000; C -1.191 -0.956 1.227; H -2.011 -1.452 0.700; H -1.637 -0.275 1.956; H -0.664 -1.734 1.788; C 0.247 1.936 0.152; H 0.108 2.263 1.186; H 1.223 2.293 -0.182; H -0.505 2.463 -0.445; C 1.095 0.639 -3.124; C 1.733 -0.454 -2.276; C 3.045 0.022 -1.662; N 0.810 -0.968 -1.267; C 0.547 -2.404 -1.334; C -0.179 -2.809 -2.614; C 1.799 -3.250 -1.121; H 0.181 0.274 -3.594; H 1.776 0.977 -3.909; H 0.838 1.507 -2.512; H 1.979 -1.276 -2.955; H 3.516 -0.780 -1.093; H 3.745 0.357 -2.432; H 2.871 0.860 -0.983; H -0.130 -2.630 -0.504; H -1.106 -2.243 -2.722; H 0.433 -2.626 -3.500; H -0.424 -3.873 -2.599; H 1.547 -4.313 -1.107; H 2.277 -2.996 -0.174; H 2.529 -3.098 -1.920"}}, {"species": "AlMe2(NHiPr)", "name": "(isopropylamido)dimethylaluminium", "formula": "C5H14AlN", "spin": "singlet", "starts_relaxed": {"by the learned potential": 32, "by DFT, until clearly higher": 3}, "in_PBE0-D3(BJ)": {"bonds_to_the_centre": [{"ligand": "Me", "count": 2, "distances_Å": {"Al–C": 1.956}, "bond_order": 0.82, "relaxed_force_constant_N_per_m": 228, "ligand's_intrinsic_charge_e": -0.39}, {"ligand": "NHiPr", "count": 1, "distances_Å": {"Al–N": 1.775}, "bond_order": 0.96, "relaxed_force_constant_N_per_m": 377, "ligand's_intrinsic_charge_e": -0.38}], "angles_degrees": {"C–Al–C": [124], "C–Al–N": [118]}, "centre's_charge_e": {"intrinsic": 1.15, "Bader": 2.33}, "dipole_moment_D": 0.38, "highest_filled_level_eV": -6.57, "orbital_gap_eV": 6.17, "zero_point_energy_kJ_per_mol": 476.9, "entropy_at_298_K_J_per_mol_K": 439, "strongest_harmonic_infrared_bands_[cm⁻¹,km/mol]": [[715, 112], [780, 118], [1201, 87], [1220, 72], [3126, 91]], "atoms_Å": "Al 0.000 0.000 0.000; C -1.306 -1.003 -1.054; H -1.735 -0.394 -1.855; H -2.144 -1.338 -0.434; H -0.870 -1.892 -1.514; C 1.792 -0.639 0.439; H 2.346 -0.916 -0.463; H 2.387 0.103 0.977; H 1.748 -1.538 1.062; C -1.567 3.579 -0.369; C -1.745 2.293 0.428; C -2.422 2.573 1.764; N -0.485 1.596 0.606; H -1.116 3.370 -1.340; H -0.907 4.268 0.167; H -2.521 4.086 -0.529; H -2.400 1.629 -0.147; H -1.794 3.226 2.377; H -3.386 3.068 1.628; H -2.582 1.646 2.317; H 0.164 2.148 1.150"}}, {"species": "propene", "name": "propene", "formula": "C3H6", "smiles": "C=CC", "spin": "singlet"}], "run_times": ["search over shapes, conformers and spins, with the learned potential OrbMol-v2, 3 runs (9 to 30 atoms): 18 to 383 s each on 4 vCPUs (AMD EPYC).", "PBE0-D3(BJ) relaxations and vibrations, in the DFT code (30 atoms): 188 s on 16 vCPUs (AMD EPYC).", "single points in four functionals, with PBE0's charges and bond orders, in the DFT code, 2 runs (30 atoms): 132 to 133 s each on 16 vCPUs (AMD EPYC).", "PBE0-D3(BJ) relaxations and vibrations, in the DFT code (21 atoms): 136 s on 8 vCPUs (AMD EPYC).", "single points in four functionals, with PBE0's charges and bond orders, in the DFT code (21 atoms): 78 s on 8 vCPUs (AMD EPYC).", "PBE0-D3(BJ) relaxations and vibrations, in the DFT code (9 atoms): 12 s on 4 vCPUs (AMD EPYC).", "single points in four functionals, with PBE0's charges and bond orders, in the DFT code (9 atoms): 27 s on 4 vCPUs (AMD EPYC).", "CCSD(T) in a triple-zeta basis, and MP2 in a quadruple-zeta one, in the DFT code, 2 runs (30 atoms): 37 to 40 s each on one H200.", "CCSD(T) in a triple-zeta basis, and MP2 in a quadruple-zeta one, in the DFT code (21 atoms): 317 s on 16 vCPUs (AMD EPYC).", "CCSD(T) in a triple-zeta basis, and MP2 in a quadruple-zeta one, in the DFT code (9 atoms): 7 s on 8 vCPUs (AMD EPYC).", "search for the saddle point, with the learned potential OrbMol-v2 (30 atoms): 965 s on 4 vCPUs (AMD EPYC).", "PBE0-D3(BJ) saddle search and vibrations, in the DFT code (30 atoms): 124 s on 16 vCPUs (AMD EPYC)."]}